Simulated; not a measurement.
{"formula": "KGdW2O8", "space_group": "C2/c", "property": "surface energy and band edges", "of": {"face": "(1 1 -1)", "termination": "O, with K at 0.45 Å beneath it as cut"}, "method": {"name": "r²SCAN on a slab, with HSE06 for the band edges that are marked so", "program": "dft", "known_error": "Magnets with a gap are untested, and on ten faces of other crystals ionisation energies were on average 0.8 eV too low in r²SCAN and 0.4 eV off in HSE06, and up to 1.7 and 1.1 too low."}, "notes": ["The slab was started in the crystal's magnetic order, and no other was tried at the face.", "The band edges are the crystal's own, and leave out the face's states in the gap.", "The moments are sizes, for each element's outermost atoms, however deep those lie. Each is within a sphere whose radius is about 0.4 of its atom's shortest bond, so a change in that bond at the face changes the value by that alone.", "The cut isn't flat, but goes round some atoms.", "The cut breaks 9.2 K–O (2.66 to 2.94 Å), 6.1 W–O (1.99 to 2.15 Å) and 3.1 Gd–O (2.35 Å) bonds per nm², for the two new faces together.", "The slab's atoms weren't shaken in DFT, so any distortion that orders the orbitals at the face may have been missed. In our tests with a U on six faces whose ions have a choice of orbitals, shaking lowered two surface energies, by 12 and 23%.", "The slab is bare and stoichiometric. A learned potential (PET-OMat, with Tb for Gd) chose its cut and starting positions, from which r²SCAN relaxed it, with its middle held. A reconstruction may have been missed.", "The values leave out spin–orbit coupling.", "The remaining notes are on the crystal's structure and ground state.", "A real form can lie above another if it is made at high pressure or temperature. DFT can also misrank two forms, as r²SCAN puts rutile above anatase, and hcp Co above bcc.", "In a wide-gap oxide of Ti, V, Nb, Ta, Mo or W, the gap in r²SCAN is typically 0 to 15% below the measured edge of absorption, by our tests.", "r²SCAN can choose the wrong magnetic order, or give one to a crystal that really has none."], "caution": "Some of these results are doubtful; see the notes after them.", "structure": {"cell": {"a": 8.372, "b": 10.141, "c": 7.587, "beta": 90.9}, "sites": [["K", "4e", 0, 0.1828, 0.25], ["Gd", "4e", 0, 0.7528, 0.25], ["W", "8f", 0.1929, 0.5004, 0.4828], ["O", "8f", -0.0043, 0.3801, 0.0195], ["O", "8f", 0.1764, 0.1238, 0.9266], ["O", "8f", 0.1728, 0.1299, 0.5662], ["O", "8f", 0.1825, 0.4351, 0.7522]], "relaxed_in": "r²SCAN", "starting_structure": "a calculated one from the Materials Project", "slab": {"atoms": 120, "thickness_A": 24.7, "surface_cell": {"a": 6.58, "b": 9.99, "gamma": 97.6}}}, "values": {"surface_energy_J_per_m2": 0.61, "ionisation_energy_eV": 7.34, "electron_affinity_eV": 3.76, "ionisation_energy_hse06_eV": 8.17, "electron_affinity_hse06_eV": 3.5, "gap_at_face_eV": 3.42, "filled_surface_states_above_valence_top_eV": 0.16, "tensile_surface_stress_averaged_over_directions_N_per_m": 0.9, "outer_atoms_move_out_from_slab_middle_A": {"O": 0.03}, "moment_within_spheres_of_topmost_atoms_μB": {"Gd": 6.84}, "their_moment_within_spheres_in_the_crystal_μB": {"Gd": 6.88}}, "ground_state": {"method": "r²SCAN", "program": "dft", "energy_above_hull_meV_per_atom": 6, "magnetic_order": "ferromagnetic", "kind_of_order_is_decided_in_this_method": false}, "notes_on_the_results": {"notes": ["Relaxing moves O atoms by up to 1.6 Å, so the values are of a face that has rearranged, and may no longer end as it was cut.", "The remaining notes are on the crystal's structure and ground state.", "The crystal lies 6 meV per atom above another structure of this formula, one built by analogy with a form of KSmW₂O₈, in space group C2/m.", "The magnetic order is undecided, since the lowest states are too close to rank with confidence."]}, "run_times": {"this_property": ["The learned potential PET-OMat, first guess at the structure, which DFT may not use (24 atoms): 9 s on 4 vCPUs (AMD EPYC).", "The learned potential PET-OMat, screening and relaxations of candidate slabs, 3 runs (at most 96 atoms): from 2.3 min (1 face) to 23 min (17 faces) on 16 vCPUs (AMD EPYC), summing to 32 min.", "r²SCAN relaxation in a fixed cell, 6 runs (spin-polarised, cell with vacuum): from 68 s (72 atoms, 9 k-points, 7 steps) to 9.2 min (144 atoms, 6 k-points, 8 steps) on 16 vCPUs (Intel Xeon), summing to 23 min.", "r²SCAN single point, 12 runs (spin-polarised): from 18 s (24 atoms, 60 k-points) to 6.3 min (144 atoms, 8 k-points, cell with vacuum) on 16 vCPUs (Intel Xeon), summing to 20 min.", "r²SCAN single point with band energies, 3 runs (spin-polarised, cell with vacuum): from 2.5 min (72 atoms, 12 k-points, bands at 20 k-points) to 22 min (144 atoms, 8 k-points, bands at 17 k-points) on 16 vCPUs (Intel Xeon), summing to 34 min.", "r²SCAN single point with band energies, 2 runs (24 atoms, bands at 1 k-point, spin-polarised): 37 s (3×3×3 k-mesh) and 40 s (24 k-points) on 4 vCPUs (Intel Xeon).", "HSE06 single point with band energies (24 atoms, 3×3×3 k-mesh, bands at 3 k-points, spin-polarised): 98 s on 16 vCPUs (Intel Xeon).", "HSE06 single point, 3 runs (spin-polarised, cell with vacuum): from 1.9 min (48 atoms, 4 k-points) to 4.1 min (96 atoms, 2 k-points) on 16 vCPUs (Intel Xeon), summing to 9.5 min.", "Together these used 32 vCPU-hours.", "These runs were for 3 cuts of its faces together."]}}